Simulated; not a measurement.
{"formula": "Cu2C5NH4SCl", "space_group": "Pc", "property": "Raman spectrum", "method": {"name": "harmonic modes at Γ, from force constants, Born charges and Raman tensors by perturbation theory in r²SCAN, with Placzek's formula for a powder's areas at 532 nm and 300 K, off resonance", "program": "The DFT code, with our own scripts for the modes, their symmetries and their areas", "known_error": "In our tests on 40 insulators, half of 110 measured Raman lines were met within 1.4%, and nine in ten within 7%; the line of largest area was the one that is measured strongest in 8 of 10 crystals (whose spectra we took from memory), and no efficiency was set against a measured one."}, "notes": ["Strongest means of largest area. Widths aren't calculated, and a narrow line may stand taller.", "Only a few kinds of bond are examined in naming a mode's motion, so it may also stretch others.", "Polar modes are given at their transverse frequencies, with only the Raman area that is scattered within about 15 cm⁻¹ of those. Their longitudinal and oblique waves scatter at other frequencies, and are left out of the lines, the total and the shares.", "Copper's filled 3d levels lie too high in r²SCAN, which often makes the gap far too narrow, so the electrons' response may be several times too large.", "Stability away from Γ wasn't calculated.", "The remaining notes are on the crystal's structure and ground state.", "r²SCAN binds monovalent Cu in halides too weakly against divalent Cu and the metal, by 0.3 to 0.5 eV for each Cu atom in our tests against measurement. So it makes the real CuCl, CuBr and CuI unstable, and halides with less Cu too stable.", "r²SCAN puts Cu's and Ag's filled d levels too high, so such a compound's gap is typically 0.6 to 1.1 eV too narrow, and can close."], "caution": "Some of these results are doubtful; see the notes after them.", "values": {"lines_allowed_by_symmetry": 81, "strongest_line_cm-1": 1031, "strongest_line_percent_of_area": 18, "strongest_line_efficiency_1e-9_per_cm_per_sr": 710, "total_efficiency_1e-9_per_cm_per_sr": 3900, "lines": [{"frequency_cm-1": 35, "symmetry": "A″", "area_percent_of_strongest": null, "kinetic_energy_and_motion": "Cu 70%"}, {"frequency_cm-1": 42, "symmetry": "A′", "area_percent_of_strongest": null, "kinetic_energy_and_motion": "Cu 73%"}, {"frequency_cm-1": 47, "symmetry": "A″", "area_percent_of_strongest": null, "kinetic_energy_and_motion": "Cu 72%, S 19%"}, {"frequency_cm-1": 49, "symmetry": "A′", "area_percent_of_strongest": null, "kinetic_energy_and_motion": "Cu 58%, C 22%"}, {"frequency_cm-1": 74, "symmetry": "A′", "area_percent_of_strongest": 22, "kinetic_energy_and_motion": "Cl 45%, Cu 29%, C 15%"}, {"frequency_cm-1": 74, "symmetry": "A″", "area_percent_of_strongest": 18, "kinetic_energy_and_motion": "Cu 31%, Cl 30%, C 22%"}, {"frequency_cm-1": 77, "symmetry": "A″", "area_percent_of_strongest": 6, "kinetic_energy_and_motion": "Cl 45%, Cu 39%"}, {"frequency_cm-1": 85, "symmetry": "A′", "area_percent_of_strongest": 10, "kinetic_energy_and_motion": "Cu 58%, C 21%"}, {"frequency_cm-1": 90, "symmetry": "A″", "area_percent_of_strongest": "<1", "kinetic_energy_and_motion": "Cu 70%"}, {"frequency_cm-1": 92, "symmetry": "A″", "area_percent_of_strongest": 12, "kinetic_energy_and_motion": "C 66%, H 15%; turns C₅H₄N groups"}, {"frequency_cm-1": 98, "symmetry": "A′", "area_percent_of_strongest": 6, "kinetic_energy_and_motion": "Cu 44%, Cl 29%, C 18%"}, {"frequency_cm-1": 98, "symmetry": "A″", "area_percent_of_strongest": 2, "kinetic_energy_and_motion": "C 48%, Cl 26%"}, {"frequency_cm-1": 104, "symmetry": "A′", "area_percent_of_strongest": 10, "kinetic_energy_and_motion": "Cl 42%, Cu 38%"}, {"frequency_cm-1": 115, "symmetry": "A′", "area_percent_of_strongest": 36, "kinetic_energy_and_motion": "C 77%, H 20%; turns C₅H₄N groups"}, {"frequency_cm-1": 117, "symmetry": "A″", "area_percent_of_strongest": "<1", "kinetic_energy_and_motion": "Cu 77%"}, {"frequency_cm-1": 143, "symmetry": "A″", "area_percent_of_strongest": 1, "kinetic_energy_and_motion": "C 44%, Cu 18%, Cl 17%; shifts C₅H₄N groups"}, {"frequency_cm-1": 143, "symmetry": "A′", "area_percent_of_strongest": 2, "kinetic_energy_and_motion": "Cu 46%, C 37%"}, {"frequency_cm-1": 172, "symmetry": "A″", "area_percent_of_strongest": 8, "kinetic_energy_and_motion": "Cl 58%, Cu 31%"}, {"frequency_cm-1": 176, "symmetry": "A′", "area_percent_of_strongest": 12, "kinetic_energy_and_motion": "Cl 55%, Cu 37%"}, {"frequency_cm-1": 202, "symmetry": "A″", "area_percent_of_strongest": 3, "kinetic_energy_and_motion": "C 41%, S 23%"}, {"frequency_cm-1": 202, "symmetry": "A′", "area_percent_of_strongest": 18, "kinetic_energy_and_motion": "C 37%, S 21%, Cu 18%"}, {"frequency_cm-1": 218, "symmetry": "A′", "area_percent_of_strongest": 18, "kinetic_energy_and_motion": "C 46%, N 22%; turns C₅H₄N groups"}, {"frequency_cm-1": 221, "symmetry": "A″", "area_percent_of_strongest": "<1", "kinetic_energy_and_motion": "C 44%, N 19%; turns C₅H₄N groups"}, {"frequency_cm-1": 257, "symmetry": "A′", "area_percent_of_strongest": 24, "kinetic_energy_and_motion": "C 39%, Cu 37%"}, {"frequency_cm-1": 257, "symmetry": "A″", "area_percent_of_strongest": 2, "kinetic_energy_and_motion": "C 39%, Cu 37%"}, {"frequency_cm-1": 266, "symmetry": "A′", "area_percent_of_strongest": 1, "kinetic_energy_and_motion": "Cl 76%, Cu 21%"}, {"frequency_cm-1": 273, "symmetry": "A″", "area_percent_of_strongest": 2, "kinetic_energy_and_motion": "Cl 73%, Cu 26%"}, {"frequency_cm-1": 316, "symmetry": "A″", "area_percent_of_strongest": 3, "kinetic_energy_and_motion": "S 55%, Cu 21%, C 16%"}, {"frequency_cm-1": 317, "symmetry": "A′", "area_percent_of_strongest": 2, "kinetic_energy_and_motion": "S 56%, Cu 21%"}, {"frequency_cm-1": 390, "symmetry": "A″", "area_percent_of_strongest": 3, "kinetic_energy_and_motion": "C 46%, S 28%, H 19%; bends C₅H₄N groups"}, {"frequency_cm-1": 391, "symmetry": "A′", "area_percent_of_strongest": 1, "kinetic_energy_and_motion": "C 60%, H 26%; bends C₅H₄N groups"}, {"frequency_cm-1": 393, "symmetry": "A′", "area_percent_of_strongest": 4, "kinetic_energy_and_motion": "S 53%, C 27%"}, {"frequency_cm-1": 395, "symmetry": "A″", "area_percent_of_strongest": 5, "kinetic_energy_and_motion": "C 40%, S 37%, H 15%"}, {"frequency_cm-1": 460, "symmetry": "A″", "area_percent_of_strongest": "<1", "kinetic_energy_and_motion": "S 58%, C 24%"}, {"frequency_cm-1": 460, "symmetry": "A′", "area_percent_of_strongest": 1, "kinetic_energy_and_motion": "S 58%, C 24%"}, {"frequency_cm-1": 498, "symmetry": "A′", "area_percent_of_strongest": "<1", "kinetic_energy_and_motion": "C 53%, H 23%, N 21%; bends C₅H₄N groups"}, {"frequency_cm-1": 502, "symmetry": "A″", "area_percent_of_strongest": 1, "kinetic_energy_and_motion": "C 53%, H 22%, N 22%; bends C₅H₄N groups"}, {"frequency_cm-1": 674, "symmetry": "A′", "area_percent_of_strongest": "<1", "kinetic_energy_and_motion": "C 90%; bends C₅H₄N groups"}, {"frequency_cm-1": 674, "symmetry": "A″", "area_percent_of_strongest": 2, "kinetic_energy_and_motion": "C 90%; bends C₅H₄N groups"}, {"frequency_cm-1": 726, "symmetry": "A′", "area_percent_of_strongest": 8, "kinetic_energy_and_motion": "C 68%, N 17%; bends C₅H₄N groups"}, {"frequency_cm-1": 726, "symmetry": "A″", "area_percent_of_strongest": 3, "kinetic_energy_and_motion": "C 68%, N 17%; bends C₅H₄N groups"}, {"frequency_cm-1": 739, "symmetry": "A′", "area_percent_of_strongest": 1, "kinetic_energy_and_motion": "C 65%, N 19%, H 16%; bends C₅H₄N groups"}, {"frequency_cm-1": 739, "symmetry": "A″", "area_percent_of_strongest": 2, "kinetic_energy_and_motion": "C 65%, N 19%, H 16%; bends C₅H₄N groups"}, {"frequency_cm-1": 822, "symmetry": "A′", "area_percent_of_strongest": "<1", "kinetic_energy_and_motion": "H 71%, C 25%; bends C₅H₄N groups"}, {"frequency_cm-1": 831, "symmetry": "A″", "area_percent_of_strongest": "<1", "kinetic_energy_and_motion": "H 73%, C 24%; bends C₅H₄N groups"}, {"frequency_cm-1": 870, "symmetry": "A″", "area_percent_of_strongest": "<1", "kinetic_energy_and_motion": "H 79%, C 21%; bends C₅H₄N groups"}, {"frequency_cm-1": 879, "symmetry": "A′", "area_percent_of_strongest": "<1", "kinetic_energy_and_motion": "H 79%, C 21%; bends C₅H₄N groups"}, {"frequency_cm-1": 977, "symmetry": "A′", "area_percent_of_strongest": "<1", "kinetic_energy_and_motion": "H 76%, C 24%; bends C₅H₄N groups"}, {"frequency_cm-1": 977, "symmetry": "A″", "area_percent_of_strongest": "<1", "kinetic_energy_and_motion": "H 76%, C 24%; bends C₅H₄N groups"}, {"frequency_cm-1": 992, "symmetry": "A′", "area_percent_of_strongest": "<1", "kinetic_energy_and_motion": "H 68%, C 32%; bends C₅H₄N groups"}, {"frequency_cm-1": 992, "symmetry": "A″", "area_percent_of_strongest": "<1", "kinetic_energy_and_motion": "H 68%, C 32%; bends C₅H₄N groups"}, {"frequency_cm-1": 1031, "symmetry": "A′", "area_percent_of_strongest": 100, "kinetic_energy_and_motion": "C 52%, N 43%"}, {"frequency_cm-1": 1032, "symmetry": "A″", "area_percent_of_strongest": 5, "kinetic_energy_and_motion": "C 52%, N 43%"}, {"frequency_cm-1": 1077, "symmetry": "A″", "area_percent_of_strongest": "<1", "kinetic_energy_and_motion": "C 58%, H 38%; bends C₅H₄N groups"}, {"frequency_cm-1": 1081, "symmetry": "A′", "area_percent_of_strongest": 10, "kinetic_energy_and_motion": "C 58%, H 38%; bends C₅H₄N groups"}, {"frequency_cm-1": 1108, "symmetry": "A″", "area_percent_of_strongest": 2, "kinetic_energy_and_motion": "C 56%, H 37%; bends C₅H₄N groups"}, {"frequency_cm-1": 1111, "symmetry": "A′", "area_percent_of_strongest": 8, "kinetic_energy_and_motion": "C 54%, H 39%; bends C₅H₄N groups"}, {"frequency_cm-1": 1113, "symmetry": "A′", "area_percent_of_strongest": 11, "kinetic_energy_and_motion": "C 47%, H 45%; bends C₅H₄N groups"}, {"frequency_cm-1": 1116, "symmetry": "A″", "area_percent_of_strongest": "<1", "kinetic_energy_and_motion": "H 48%, C 43%; bends C₅H₄N groups"}, {"frequency_cm-1": 1236, "symmetry": "A′", "area_percent_of_strongest": 38, "kinetic_energy_and_motion": "H 78%, C 21%; bends C₅H₄N groups"}, {"frequency_cm-1": 1237, "symmetry": "A″", "area_percent_of_strongest": "<1", "kinetic_energy_and_motion": "H 77%, C 22%; bends C₅H₄N groups"}, {"frequency_cm-1": 1293, "symmetry": "A′", "area_percent_of_strongest": "<1", "kinetic_energy_and_motion": "C 64%, N 20%, H 16%"}, {"frequency_cm-1": 1294, "symmetry": "A″", "area_percent_of_strongest": "<1", "kinetic_energy_and_motion": "C 64%, N 21%, H 15%"}, {"frequency_cm-1": 1344, "symmetry": "A′", "area_percent_of_strongest": "<1", "kinetic_energy_and_motion": "H 63%, C 23%; bends C₅H₄N groups"}, {"frequency_cm-1": 1345, "symmetry": "A″", "area_percent_of_strongest": "<1", "kinetic_energy_and_motion": "H 64%, C 23%; bends C₅H₄N groups"}, {"frequency_cm-1": 1443, "symmetry": "A″", "area_percent_of_strongest": "<1", "kinetic_energy_and_motion": "C 55%, H 40%; stretches C–C"}, {"frequency_cm-1": 1444, "symmetry": "A′", "area_percent_of_strongest": "<1", "kinetic_energy_and_motion": "C 55%, H 40%; stretches C–C"}, {"frequency_cm-1": 1497, "symmetry": "A″", "area_percent_of_strongest": "<1", "kinetic_energy_and_motion": "C 49%, H 47%"}, {"frequency_cm-1": 1499, "symmetry": "A′", "area_percent_of_strongest": "<1", "kinetic_energy_and_motion": "C 49%, H 47%"}, {"frequency_cm-1": 1552, "symmetry": "A′", "area_percent_of_strongest": "<1", "kinetic_energy_and_motion": "C 79%; stretches C–C"}, {"frequency_cm-1": 1553, "symmetry": "A″", "area_percent_of_strongest": "<1", "kinetic_energy_and_motion": "C 79%; stretches C–C"}, {"frequency_cm-1": 1610, "symmetry": "A″", "area_percent_of_strongest": 20, "kinetic_energy_and_motion": "C 81%; stretches C–C"}, {"frequency_cm-1": 1611, "symmetry": "A′", "area_percent_of_strongest": 66, "kinetic_energy_and_motion": "C 81%; stretches C–C"}, {"frequency_cm-1": 3128, "symmetry": "A″", "area_percent_of_strongest": 3, "kinetic_energy_and_motion": "H 92%; stretches C–H"}, {"frequency_cm-1": 3129, "symmetry": "A′", "area_percent_of_strongest": 10, "kinetic_energy_and_motion": "H 92%; stretches C–H"}, {"frequency_cm-1": 3172, "symmetry": "A″", "area_percent_of_strongest": "<1", "kinetic_energy_and_motion": "H 92%; stretches C–H"}, {"frequency_cm-1": 3173, "symmetry": "A′", "area_percent_of_strongest": "<1", "kinetic_energy_and_motion": "H 92%; stretches C–H"}, {"frequency_cm-1": 3174, "symmetry": "A′", "area_percent_of_strongest": 4, "kinetic_energy_and_motion": "H 92%; stretches C–H"}, {"frequency_cm-1": 3175, "symmetry": "A″", "area_percent_of_strongest": 3, "kinetic_energy_and_motion": "H 92%; stretches C–H"}, {"frequency_cm-1": 3185, "symmetry": "A″", "area_percent_of_strongest": 3, "kinetic_energy_and_motion": "H 91%; stretches C–H"}, {"frequency_cm-1": 3185, "symmetry": "A′", "area_percent_of_strongest": 8, "kinetic_energy_and_motion": "H 91%; stretches C–H"}], "optical_modes_by_where_symmetry_allows_them": {"Raman and infrared": "40A′ + 41A″"}, "mean_electronic_permittivity": 4.22}, "structure": {"cell": {"a": 3.882, "b": 7.864, "c": 11.383, "beta": 93.38}, "sites": [["N", "2a", 0, 0.2399, 0], ["H", "2a", 0.1807, 0.3729, 0.3918], ["H", "2a", 0.217, 0.3178, 0.8479], ["H", "2a", 0.7166, 0.4919, 0.2127], ["H", "2a", 0.7776, 0.1915, 0.1576], ["Cu", "2a", 0.0265, 0.0065, 0.468], ["Cu", "2a", 0.4407, 0.1248, 0.6734], ["C", "2a", 0.0864, 0.466, 0.4523], ["C", "2a", 0.1075, 0.3621, 0.9281], ["C", "2a", 0.83, 0.4592, 0.131], ["C", "2a", 0.8628, 0.2908, 0.1001], ["C", "2a", 0.9465, 0.4146, 0.5568], ["S", "2a", 0.9274, 0.199, 0.6001], ["Cl", "2a", 0.4499, 0.0492, 0.3305]], "relaxed_in": "r²SCAN", "starting_structure": "a measured one from the Crystallography Open Database"}, "ground_state": {"method": "r²SCAN", "program": "dft", "energy_above_hull_meV_per_atom": 238, "magnetic_order": "none"}, "notes_on_the_results": {"notes": ["Its lines under 50 cm⁻¹ aren't counted among the strongest, in the shares or in the efficiencies. They lie close to the laser's own line, and their areas go nearly as the inverse square of an unsure frequency. As calculated, and in percent of the strongest line above 50 cm⁻¹, those areas are 6 at 35, 10 at 42, 42 at 47 and 3 at 49 cm⁻¹.", "The line at 1611 cm⁻¹ is 66% as strong as the strongest, so the calculation's error could make them change places.", "In the vibration at 1031 cm⁻¹, with the largest move of an atom taken as 0.1 Å, the first-order changes of length include +0.06 Å for C–N (1.34 to 1.35 Å long), +0.04 to +0.05 Å for C–C (1.38 to 1.40 Å long), −0.02 Å for C–S (1.77 Å long) and −0.10 Å for Cu–N (1.98 Å long).", "For the three strongest lines above 50 cm⁻¹, the sites with at least 15% of the kinetic energy are: N (43%), C1 (26%) and C3 (25%) in the A′ line at 1031 cm⁻¹; C4 (22%), C2 (20%), C3 (19%) and C1 (16%) in the A′ line at 1611 cm⁻¹; H2 (29%) and H4 (26%) in the A′ line at 1236 cm⁻¹. An element's sites are numbered in the structure's order.", "With a least direct gap of only 2.01 eV in r²SCAN, the Raman strengths are rough, and in our test a gap of 1.2 eV gave ZnO the wrong strongest line. They grow fast as a gap narrows, so any error in the gap shows in them, and a laser of 2.33 eV that is near the real gap, or above it, gives other strengths, by resonance."]}, "run_times": {"this_property": ["r²SCAN DFPT Γ-point phonons, permittivity and Born charges with their ground state (28 atoms, 48 k-points, further k-points of its own for the field's response): 3.1 min on 16 vCPUs (Intel Xeon).", "r²SCAN DFPT Raman tensors and χ⁽²⁾ with their ground state (28 atoms, 36 k-points, 96-point k-mesh for the density and further k-points of its own for the field's response): 4.2 min on 16 vCPUs (Intel Xeon).", "Together these used 2.0 vCPU-hours."]}}